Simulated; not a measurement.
{"property": "how strain changes a hop's barrier", "host": "bixbyite Y2O3", "formula": "Y2O3", "defect": "an interstitial Ga", "symbol": "Ga_i", "method": "Plane-wave PAW DFT, in a supercell of 160 sites with one k-point away from Γ, Gaussian smearing of 0.01 eV and no symmetry, at 0 K and without vibrations, dispersion or spin–orbit coupling. The starts are the lowest form and the highest saddle of the lowest path for long-range travel that a search with elastic bands had found in r²SCAN, without strain and with an older build. r²SCAN relaxed the atoms to 0.005 eV/Å without strain, and to 0.01 at each strain of the series. The saddle, to twice those forces, came from a minimum-mode search that tested its curvature and order once but not its ends, and was mostly followed by relaxations across that mode and our own Newton steps along it. HSE06 and PBEsol each moved the atoms again, without strain. Each method has its own lattice and elastic constants, and its cutoff's middle is 570 eV in r²SCAN, 510 eV in HSE06 and 510 eV in PBEsol. Each relaxed cell was searched for lower electronic states. A strained one starts from the unstrained structure and magnetic order, so another form may come lower under strain. Dipoles come from the stress less the perfect supercell's, averaged over the defect's own symmetry. Charged formation energies have Kumagai and Oba's correction, with r²SCAN's static permittivity and its slope in the strain. Their dipoles take the band edge's own slope, in place of the program's estimated offset. A barrier is a plain difference of energies.", "known_error": "This kind missed its check against measurements. The main methods missed five measured migration volumes, all small, by 93% of their mean size on average. Only one was in a host with a gap, germanium, where r²SCAN has the right sign but over twice the size. No saddle's anisotropy was checked. A migration volume can depend on the supercell's size, mostly in oxides and Ge. In r²SCAN a larger supercell changed 13 of 77 migration volumes by over 10% and 0.5 Å³, with a median of 19% among those. Ten of them were among the 32 in oxides, and two among the five in Ge.", "definitions": "Strain and stress are positive in tension. The conventional cell's a lies along x and its b in the plane of x and y, and tensors are listed as xx, yy, zz, yz, xz and xy. The elastic dipole is minus the formation energy's slope in the strain, with the atoms' chemical potentials fixed. The relaxation volume is that energy's slope in the pressure, where 1 Å³ is 6.24 meV/GPa. It's the crystal's change of volume at a fixed number of sites. An atom's listed neighbours are only its nearest, and may leave out bonds that are over about a tenth longer. A charged defect's values depend on where its electrons go, and have the Fermi level tied to the valence band's top unless they name the conduction band. Where a strain splits either edge, dipoles and slopes take its mean. The barrier is the saddle's energy over the lowest form's, which needn't lie beside it, and leaves out the defect's formation. The migration dipole is the saddle's less the mean over the lowest form's orientations, and a positive migration volume means that pressure raises the barrier. Under biaxial strain the crystal is a film on the named plane with a free face, and under uniaxial stress a bar along the named direction with free sides, both by linear elasticity. Slopes are for the printed orientation under each equivalent plane or direction. The series takes at each sign the one that lowers the energy most, as if the defect could turn, and does so for the form and the saddle separately, so it gives the easiest copy of this hop, which needn't be enough for long-range travel. The barrier's slopes hold only while a strain splits the lowest form's orientations by less than kT.", "notes": ["This charge needn't be the stable one at a given Fermi level."], "host_crystal": {"space_group": "Ia-3", "a_b_c_Å": {"r²SCAN": [10.609, 10.609, 10.609], "HSE06": [10.587, 10.587, 10.587], "PBEsol": [10.544, 10.544, 10.544]}, "volume_per_atom_Å3": {"r²SCAN": 14.93, "HSE06": 14.83, "PBEsol": 14.65}, "bulk_modulus_GPa": {"r²SCAN": 149, "HSE06": 149, "PBEsol": 149}, "elastic_constants_in_r²SCAN_GPa": {"C11": 223, "C12": 112, "C44": 75}, "band_gap_eV": {"r²SCAN": 4.67, "HSE06": 5.69, "PBEsol": 4.12}, "gap_under_pressure_meV_per_GPa": {"r²SCAN": 27.2, "HSE06": 28.9, "PBEsol": 25.6}}, "lowest_form": {"charge": 3, "net_spin_μB": 0, "structure_in_r²SCAN": {"point_group_within_0.1_Å": "2", "in_words": "One Ga lies between the sites, with 4 O at 1.83 to 1.88 Å. The host's other largest moves are O by 0.50 Å and O by 0.50 Å.", "nearest_atoms_Å": ["Ga 0.00 0.00 0.00", "O -0.99 -1.09 1.09", "O 0.99 -1.09 -1.09", "O 1.20 0.96 1.08", "O -1.20 0.96 -1.08"]}, "Bader_charges_and_volumes_in_r²SCAN": "Ga +1.79 e and 7.9 Å³; the perfect host's O -1.47 e and 16.2 Å³; the perfect host's Y +2.21 e and 12.9 Å³", "elastic_dipole_eV": {"r²SCAN": [16.1, 14.8, 14.8, 0.0, -2.5, 0.0], "HSE06": [16.6, 15.2, 15.3, 0.0, -2.4, 0.0], "PBEsol": [15.6, 14.7, 14.6, 0.0, -2.4, 0.0]}, "relaxation_volume_Å3": {"r²SCAN": 16.4, "HSE06": 16.9, "PBEsol": 16.1}, "relaxation_volume_with_the_Fermi_level_at_the_conduction_band_Å3": {"r²SCAN": 29.4, "HSE06": 30.8, "PBEsol": 28.4}}, "saddle": {"charge": 3, "net_spin_μB": 0, "structure_in_r²SCAN": {"point_group_within_0.1_Å": "1", "in_words": "One Ga lies between the sites, with 3 O at 1.78 to 1.80 Å. The host's other largest moves are Y by 0.65 Å, Y by 0.35 Å, O by 0.32 Å and Y by 0.32 Å.", "nearest_atoms_Å": ["Ga 0.00 0.00 0.00", "O 0.69 -1.56 -0.50", "O -1.61 0.63 -0.40", "O 0.40 0.62 1.65", "Y -0.96 -1.04 -2.34", "Y 2.29 -0.87 1.26", "Y -0.74 2.56 0.85"]}, "Bader_charges_and_volumes_in_r²SCAN": "Ga +1.69 e and 9.8 Å³", "elastic_dipole_eV": {"r²SCAN": [12.6, 13.8, 9.4, 2.6, 4.8, -3.7], "HSE06": [12.9, 14.1, 9.5, 2.9, 5.0, -3.6], "PBEsol": [12.6, 13.9, 9.8, 2.5, 4.6, -3.7]}, "relaxation_volume_Å3": {"r²SCAN": 12.8, "HSE06": 13.1, "PBEsol": 13.1}, "relaxation_volume_with_the_Fermi_level_at_the_conduction_band_Å3": {"r²SCAN": 25.9, "HSE06": 27.0, "PBEsol": 25.4}}, "hop": {"largest_moves_between_its_ends": "Ga by (1.0, 1.1, -1.6) Å", "barrier_eV": {"r²SCAN": 1.39, "HSE06": 1.52, "PBEsol": 1.29}, "migration_dipole_eV": {"r²SCAN": [-2.7, -1.5, -5.8, 2.6, 4.8, -3.7], "HSE06": [-2.8, -1.6, -6.2, 2.9, 5.0, -3.6], "PBEsol": [-2.4, -1.0, -5.1, 2.5, 4.6, -3.7]}, "migration_volume_Å3": {"r²SCAN": -3.6, "HSE06": -3.8, "PBEsol": -3.1}, "slopes_of_the_barrier": {"meV_per_%_of_biaxial_strain": {"(0 0 1)": {"r²SCAN": -17, "HSE06": -17, "PBEsol": -18}, "(0 1 0)": {"r²SCAN": 70, "HSE06": 75, "PBEsol": 64}, "(1 0 0)": {"r²SCAN": 46, "HSE06": 50, "PBEsol": 37}}, "meV_per_%_of_strain_under_uniaxial_stress": {"[1 1 0]": {"r²SCAN": 37, "HSE06": 36, "PBEsol": 37}, "[1 -1 0]": {"r²SCAN": -51, "HSE06": -50, "PBEsol": -51}, "[1 0 -1]": {"r²SCAN": 86, "HSE06": 90, "PBEsol": 81}, "[1 0 1]": {"r²SCAN": -29, "HSE06": -30, "PBEsol": -29}, "[0 1 -1]": {"r²SCAN": 49, "HSE06": 55, "PBEsol": 44}, "[0 1 1]": {"r²SCAN": -12, "HSE06": -14, "PBEsol": -15}}}, "classical_rates_with_an_assumed_prefactor_of_1e13_per_s": {"at_400_°C": {"log10_of_hops_per_s": {"r²SCAN": 2.6, "HSE06": 1.6, "PBEsol": 3.3}, "factor_at_1_GPa_of_pressure": {"r²SCAN": 1.5, "HSE06": 1.5, "PBEsol": 1.4}, "range_of_the_methods_in_decades": 1.7}}}, "agreement_of_the_methods": "Each of the defect's volumes and slopes has 3 methods. Of the 14 that aren't close to zero, they agree on every sign, and their range is a median 9% of the largest size.", "series_in_r²SCAN": {"hydrostatic_pressure": {"volume_change_%": [-1.5, 0.0, 1.5], "pressure_GPa": [2.31, 0.0, -2.16], "lowest_form": {"mean_distance_from_Ga_to_its_4_nearest_O_Å": [1.853, 1.853, 1.852]}, "saddle": {"mean_distance_from_Ga_to_its_3_nearest_O_Å": [1.782, 1.787, 1.793]}, "barrier_eV": [1.348, 1.395, 1.448]}, "biaxial_strain_on_(0 0 1)_unless_another_is_named": {"strain_%": [-2.0, -1.0, 0.0, 1.0, 2.0], "stress_GPa": [-4.7, -2.29, 0.0, 2.16, 4.2], "volume_change_per_unit_strain": 0.99, "lowest_form": {"plane": ["(1 0 0)", "(1 0 0)", null, "(0 1 0)", "(0 1 0)"], "mean_distance_from_Ga_to_its_4_nearest_O_Å": [1.851, 1.852, 1.853, 1.852, 1.851]}, "saddle": {"plane": ["(0 1 0)", "(0 1 0)", null, "(0 0 1)", "(0 0 1)"], "mean_distance_from_Ga_to_its_3_nearest_O_Å": [1.781, 1.783, 1.787, 1.788, 1.789]}, "barrier_eV": [1.257, 1.333, 1.395, 1.376, 1.336]}, "uniaxial_stress_along_[1 1 0]_unless_another_is_named": {"strain_%": [-1.0, 0.0, 1.0], "stress_GPa": [-1.81, 0.0, 1.76], "volume_change_per_unit_strain": 0.4, "lowest_form": {"direction": ["[1 0 1]", null, "[1 0 -1]"], "mean_distance_from_Ga_to_its_4_nearest_O_Å": [1.853, 1.853, 1.852]}, "saddle": {"direction": ["[1 0 -1]", null, "[1 -1 0]"], "mean_distance_from_Ga_to_its_3_nearest_O_Å": [1.785, 1.787, 1.789]}, "barrier_eV": [1.335, 1.395, 1.371]}}, "run_times": ["r²SCAN relaxation and search for lower states of the perfect supercell, in the DFT code (160 atoms): 117 s on 16 vCPUs (AMD EPYC).", "r²SCAN relaxation and search for lower states, in the DFT code (161 atoms): 400 s on 16 vCPUs (AMD EPYC 9755).", "r²SCAN relaxations and searches for lower states under strain of the perfect supercell, in the DFT code, 7 runs (160 atoms): 205 to 550 s each on 16 vCPUs (AMD EPYC).", "r²SCAN relaxations and searches for lower states under strain, in the DFT code (161 atoms): 2,493 s on 16 vCPUs (Intel Xeon).", "r²SCAN saddle search and search for lower states, in the DFT code (161 atoms): 439 s on 16 vCPUs (AMD EPYC).", "r²SCAN saddle searches and searches for lower states under strain, in the DFT code (161 atoms): 1,789 s on 16 vCPUs (Intel Xeon).", "HSE06 relaxation and search for lower states of the perfect supercell, in the DFT code (160 atoms): 39 s on one H200.", "HSE06 relaxation and search for lower states, in the DFT code (161 atoms): 39 s on one H100.", "HSE06 saddle search and search for lower states, in the DFT code (161 atoms): 43 s on one H100.", "PBEsol relaxation and search for lower states of the perfect supercell, in the DFT code (160 atoms): 136 s on 8 vCPUs (AMD EPYC).", "PBEsol relaxation and search for lower states, in the DFT code (161 atoms): 246 s on 8 vCPUs (AMD EPYC 9755).", "PBEsol saddle search and search for lower states, in the DFT code (161 atoms): 224 s on 8 vCPUs (AMD EPYC 9755)."]}